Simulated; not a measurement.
{"material": "amorphous Hf₅₆Ta₄₄ oxide", "family": "amorphous high-κ oxides", "design": {"base": "Ta", "second": "Hf", "second_percent": 56, "third": null, "third_percent": 0, "fourth": null, "fourth_percent": 0, "nitrogen": 0}, "nominal_atomic_percent": {"Hf": 17.39, "O": 68.94, "Ta": 13.66}, "method": "One cell of this glass, which learned potentials quenched from the melt and DFT then relaxed. One cell's values scatter about the glass's. Springs kept the hot anions from pairing. So fast a quench leaves more disorder than a real glass has, and the composition may really crystallise or unmix. VASP then calculated the cells in r²SCAN+rVV10 at one k-point, without spin. A cell counts as relaxed if no force is over 0.15 eV/Å. A learned potential proposes how the ions follow a strain or a field, and directions in which it slides are pinned. That can leave one cell's modulus a fifth too high. The moduli are Voigt's averages, an upper bound. Neighbours are counted within 1.32 times the cation's usual distance to its three nearest anions, and their means are over the cations. The mean bond length averages each kind of bond's median. The formation energy is from the elements' crystals and molecules, whose runs had their own cutoff and k-meshes, with no correction. The electrons' responses are plain r²SCAN's. The spectrum is of independent electrons on a finer mesh, with the empty bands raised by HSE06's shift. Tauc's line is fitted where α is 30,000 to 200,000 per cm, and no gap is given where it ends well below the cells' lowest transitions. The index is at 633 nm, from ε∞ in a finite field, with that spectrum's dispersion.", "check_against_measurements": {"summary": "Against measurements on dense films and bulk glasses of oxides and oxynitrides, this method's mean error, and its root-mean-square error in a change, were: density 1% low and 5% (45 cases); Young's modulus 18% low and 21% (29 cases); index 1% high and 3% (34 cases); dielectric constant κ 3% low and 37% (76 cases); Tauc gap 13% low and 23% (31 cases, and 1 with no value). Over amorphous materials of all sorts, they were 1% high and 2% for 50 bond lengths, and 1% high and 13% for 53 coordination numbers. No formation energy or thermal conductivity was compared.", "properties": {"density": {"bar": "met", "least_change_taken_as_resolved": "12%"}, "Young's modulus": {"bar": "missed, with an error in a change of 21% (23% among films), against a bar of 11% and 64% for predicting no change", "least_change_taken_as_resolved": "26%"}, "refractive index": {"bar": "missed, with an error in a change of 4.1% among films, against a bar of 3.5% and 19% for predicting no change", "least_change_taken_as_resolved": "7%"}, "dielectric constant κ": {"bar": "missed, with an error in a change of 37% (45% among films), against a bar of 15% and 90% for predicting no change", "least_change_taken_as_resolved": "57%"}, "Tauc gap": {"bar": "missed, with an error in a change of 23%, against a bar of 9% and 39% for predicting no change", "least_change_taken_as_resolved": "26%"}, "mean bond length": {"bar": "missed, with an error in a change of 2.7% among films, against a bar of 2% and 22% for predicting no change", "least_change_taken_as_resolved": "4%"}, "mean coordination number": {"bar": "missed, with an error in a change of 13% (15% among films), against a bar of 10% and 69% for predicting no change", "least_change_taken_as_resolved": "17%"}}}, "atoms_in_the_cell": {"Hf": 18, "O": 71, "Ta": 14}, "density_g_per_cm3": 8.41, "youngs_modulus_gpa": 124.734, "mean_coordination": 6.031, "mean_bond_length_angstrom": 2.051, "formation_energy_ev_per_atom": -3.388, "bulk_modulus_gpa": 96.704, "shear_modulus_gpa": 48.534, "failures": [], "structure_from_the_learned_potential": {"cubic_cell_side_angstrom": 11.126, "positions_angstrom": {"Hf": [[1.73, 9.232, 5.768], [0.211, 2.641, 8.87], [0.952, 10.611, 10.913], [3.545, 8.896, 3.025], [8.633, 11.084, 10.145], [1.34, 6.275, 4.329], [9.389, 4.495, 3.245], [5.722, 6.235, 8.55], [0.549, 5.827, 7.752], [4.11, 3.85, 3.233], [1.675, 2.917, 5.989], [9.453, 7.585, 5.002], [7.463, 7.956, 11.002], [5.29, 3.991, 6.292], [3.101, 4.446, 9.583], [0.302, 7.784, 1.313], [7.23, 1.701, 3.661], [1.531, 4.255, 1.24]], "O": [[4.837, 0.638, 0.14], [8.91, 4.088, 5.129], [0.211, 5.804, 0.732], [4.988, 5.281, 2.07], [7.087, 5.054, 7.353], [9.376, 7.338, 0.585], [4.032, 2.748, 10.005], [4.406, 4.643, 7.979], [5.916, 2.409, 7.768], [5.602, 7.623, 10.241], [8.582, 2.747, 7.523], [6.316, 2.388, 5.376], [0.125, 2.236, 6.954], [10.996, 9.807, 1.501], [4.579, 10.555, 2.699], [7.052, 1.255, 10.038], [6.465, 10.8, 6.52], [1.719, 7.663, 2.759], [10.203, 4.441, 8.457], [8.124, 9.686, 0.68], [5.82, 4.651, 4.268], [9.231, 8.644, 3.253], [10.451, 10.327, 9.956], [1.689, 4.017, 8.032], [4.92, 7.542, 3.843], [5.304, 2.113, 2.816], [5.018, 5.295, 10.201], [8.522, 2.721, 2.513], [9.835, 6.203, 6.611], [2.99, 5.411, 0.411], [10.51, 6.125, 3.668], [7.446, 10.943, 3.132], [3.967, 7.304, 8.192], [9.313, 4.075, 0.126], [2.341, 0.008, 1.531], [9.916, 1.852, 10.121], [10.603, 6.713, 9.266], [7.88, 6.267, 9.851], [8.448, 1.195, 5.207], [2.654, 7.141, 5.66], [10.22, 0.297, 3.359], [1.222, 10.808, 6.792], [2.302, 4.915, 3.139], [0.36, 1.309, 1.13], [7.892, 5.427, 2.482], [6.155, 8.17, 7.304], [5.124, 6.143, 6.206], [2.005, 6.244, 9.231], [4.509, 0.134, 8.561], [8.873, 0.753, 0.989], [7.701, 9.268, 9.363], [0.949, 4.889, 5.776], [3.032, 2.718, 1.834], [6.394, 7.242, 1.507], [3.166, 9.316, 7.373], [3.618, 3.602, 5.201], [2.943, 1.754, 7.073], [3.788, 8.04, 1.172], [0.293, 8.014, 5.096], [1.277, 3.561, 10.513], [1.04, 7.985, 7.633], [3.75, 9.313, 5.063], [1.418, 1.827, 4.167], [2.483, 9.982, 9.643], [10.912, 3.559, 2.192], [8.853, 8.935, 6.352], [1.728, 10.133, 3.856], [7.575, 6.868, 4.696], [1.438, 1.012, 9.344], [8.418, 0.131, 8.009], [1.267, 8.383, 10.845]], "Ta": [[7.469, 1.396, 6.747], [4.692, 6.526, 0.598], [9.667, 5.83, 10.549], [5.325, 1.548, 9.422], [6.407, 6.27, 3.374], [8.835, 4.529, 6.953], [4.406, 7.854, 6.238], [2.325, 8.143, 8.951], [9.842, 2.369, 0.899], [2.599, 0.168, 8.018], [7.508, 9.549, 7.438], [0.906, 0.496, 2.977], [8.991, 10.243, 2.345], [4.073, 0.941, 1.715]]}}, "structure_relaxed_by_dft": {"cubic_cell_side_angstrom": 11.076, "positions_angstrom": {"Hf": [[1.717, 9.197, 5.77], [0.2, 2.623, 8.833], [0.96, 10.563, 10.862], [3.491, 8.922, 3.002], [8.597, 11.01, 10.107], [1.332, 6.254, 4.299], [9.326, 4.468, 3.214], [5.705, 6.201, 8.495], [0.56, 5.822, 7.725], [4.087, 3.816, 3.21], [1.685, 2.929, 5.979], [9.412, 7.533, 4.988], [7.395, 7.927, 10.953], [5.267, 3.949, 6.263], [3.089, 4.419, 9.542], [0.274, 7.741, 1.298], [7.168, 1.691, 3.638], [1.508, 4.223, 1.243]], "O": [[4.86, 0.539, 0.12], [8.849, 4.073, 5.097], [0.184, 5.766, 0.727], [4.932, 5.282, 2.083], [7.05, 5.01, 7.31], [9.303, 7.306, 0.562], [4.039, 2.729, 10.039], [4.385, 4.589, 7.949], [5.929, 2.402, 7.757], [5.534, 7.614, 10.185], [8.568, 2.726, 7.504], [6.215, 2.308, 5.35], [0.112, 2.246, 6.913], [10.924, 9.761, 1.485], [4.578, 10.556, 2.741], [7.064, 1.308, 10.061], [6.464, 10.73, 6.429], [1.699, 7.636, 2.735], [10.163, 4.444, 8.472], [8.061, 9.635, 0.685], [5.813, 4.584, 4.237], [9.203, 8.571, 3.234], [10.407, 10.267, 9.896], [1.687, 3.999, 7.991], [4.888, 7.535, 3.862], [5.289, 2.123, 2.739], [4.979, 5.284, 10.153], [8.447, 2.708, 2.472], [9.807, 6.169, 6.592], [2.964, 5.383, 0.422], [10.463, 6.085, 3.634], [7.417, 10.89, 3.132], [3.952, 7.25, 8.116], [9.242, 4.049, 0.124], [2.344, 11.016, 1.521], [9.86, 1.824, 10.06], [10.554, 6.73, 9.216], [7.805, 6.238, 9.77], [8.429, 1.262, 5.169], [2.637, 7.112, 5.65], [10.172, 0.311, 3.357], [1.241, 10.803, 6.773], [2.28, 4.883, 3.11], [0.377, 1.287, 1.105], [7.842, 5.412, 2.44], [6.142, 8.111, 7.248], [5.107, 6.077, 6.166], [2.011, 6.218, 9.2], [4.556, 0.134, 8.519], [8.861, 0.714, 0.989], [7.659, 9.213, 9.322], [0.943, 4.882, 5.757], [2.979, 2.668, 1.826], [6.337, 7.222, 1.514], [3.183, 9.293, 7.354], [3.593, 3.593, 5.164], [2.982, 1.79, 7.075], [3.753, 8.056, 1.158], [0.297, 7.967, 5.078], [1.272, 3.529, 10.462], [1.051, 7.977, 7.609], [3.702, 9.296, 5.037], [1.419, 1.838, 4.168], [2.511, 9.957, 9.615], [10.852, 3.513, 2.185], [8.858, 8.907, 6.321], [1.698, 10.091, 3.839], [7.537, 6.817, 4.698], [1.441, 1.014, 9.314], [8.355, 0.136, 7.988], [1.266, 8.346, 10.792]], "Ta": [[7.431, 1.39, 6.713], [4.636, 6.521, 0.593], [9.598, 5.803, 10.463], [5.338, 1.549, 9.424], [6.363, 6.236, 3.363], [8.806, 4.501, 6.931], [4.403, 7.807, 6.16], [2.353, 8.117, 8.921], [9.785, 2.354, 0.885], [2.632, 0.184, 7.994], [7.488, 9.492, 7.393], [0.902, 0.517, 2.96], [8.963, 10.181, 2.336], [4.062, 0.928, 1.672]]}}, "run_times": ["melt and quench on the learned potential PET-MAD-S 1.6, 5 runs (100 to 103 atoms): 4,018 to 9,391 s each on 4 vCPUs (AMD EPYC, Intel Xeon).", "r²SCAN+rVV10 relaxation in VASP, 6 runs (100 to 103 atoms): 457 to 1,169 s each on 16 vCPUs (AMD EPYC, Intel Xeon).", "r²SCAN response to a field in VASP, 4 runs (100 to 103 atoms): 1,291 to 4,240 s each on 16 vCPUs (AMD EPYC, Intel Xeon).", "r²SCAN+rVV10 force constants in VASP, 4 runs (100 to 103 atoms): 570 to 1,103 s each on 16 vCPUs (AMD EPYC, Intel Xeon).", "r²SCAN+rVV10 elastic constants in VASP, 6 runs (100 to 103 atoms): 937 to 2,119 s each on 16 vCPUs (AMD EPYC, Intel Xeon).", "HSE06 levels in VASP, 4 runs (100 to 103 atoms): 231 to 431 s each on 16 vCPUs (AMD EPYC, Intel Xeon).", "r²SCAN optical spectrum in VASP, 4 runs (100 to 103 atoms): 544 to 1,282 s each on 16 vCPUs (AMD EPYC, Intel Xeon).", "melt and quench on the learned potential PET-MAD-S 1.6 (with VASP's single points, to correct its pressure) (103 atoms): 4,608 s on 4 vCPUs (Intel Xeon)."]}